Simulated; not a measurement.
{"formula": "Th3Pt4", "space_group": "R-3", "property": "relaxed structure and formation energy", "method": {"name": "r²SCAN", "program": "our DFT code", "known_error": "On alloys and other crystals with few anions or none in our tests, it missed measured formation enthalpies by 0.05 eV per atom and volumes by 1.5% on average. Its competing phases and elements may have used any of our builds. Put on one zero, their energies agreed within 0.13 meV per atom in nine of ten, but about one magnetic run in fifty ended in another state."}, "notes": ["A learned potential took the relaxation's first steps, and DFT finished it. No distortion of lower symmetry was looked for, except any that an order of spins or orbitals brings, so the crystal may be unstable against one.", "The values with spin–orbit coupling rest on a further run, with no atom moved. All the others leave it out. In our tests on ThN and ThTe, the coupling raised the formation energy by 0.01 eV per atom in our DFT code, but by 0.06 and 0.03 in VASP.", "The hull is built from a list of measured and predicted phases of these elements, in the same method. Most of those were relaxed by a learned potential and then loosely by DFT, which in a few left the potential's cell as it was.", "In our tests the cohesive energies of 22 transition metals missed by 0.4 eV per atom on average, and a compound carries its elements' errors in proportion.", "In our tests the cohesive energies of Th to Cm missed by up to 1 eV per atom.", "The states at the Fermi level are averaged over about 0.1 eV.", "A label such as Pt1 counts that element's sites, in the structure's order.", "The formation energy is relative to fcc Th and fcc Pt.", "Thorium has no stable isotope, so this crystal is radioactive."], "values": {"formation_energy_eV_per_atom": -1.307, "energy_above_hull_meV_per_atom": 9, "cohesive_energy_eV_per_atom": 7.1, "band_gap_eV": 0.0, "states_at_fermi_level_per_eV_per_atom": 0.61, "unenhanced_sommerfeld_coefficient_mJ_per_K2_per_mol_of_atoms": 1.44, "density_g_per_cm3": 15.41, "volume_Å3_per_atom": 22.73, "magnetic_order": "none", "formation_energy_with_spin_orbit_eV_per_atom": -1.289, "band_gap_with_spin_orbit_eV": 0.0, "states_at_fermi_level_with_spin_orbit_per_eV_per_atom": 0.59, "dimensions_of_bonding": 3, "is_polar": false, "nearest_neighbours_Å": {"Pt–Pt": 2.89, "Th–Pt": 2.9}, "neighbours": {"Th": "9 Pt at 2.90 to 3.40 Å and 3 Th (1 at 3.63 and 2 at 3.83 Å)", "Pt1": "2 Pt at 2.89 Å and 6 Th at 3.00 Å", "Pt2": "2 Pt at 2.89 Å and 6 Th at 3.06 Å", "Pt3": "7 Th at 2.90 to 3.40 Å and 3 Pt (1 at 2.95 and 2 at 3.03 Å)"}, "lowest_mixture_of_other_formulas": [{"formula": "ThPt", "space_group": "Cmcm", "share_of_atoms": 0.571, "formation_energy_eV_per_atom": -1.308, "structure_is_from": "the Materials Project"}, {"formula": "ThPt2", "space_group": "I4/mmm", "share_of_atoms": 0.429, "formation_energy_eV_per_atom": -1.327, "structure_is_from": "the Materials Project"}], "energy_above_that_mixture_meV_per_atom": 9}, "structure": {"cell": {"a": 13.801, "c": 5.787}, "sites": [["Th", "18f", 0.0399, 0.2094, 0.2387], ["Pt", "3a", 0, 0, 0], ["Pt", "3b", 0, 0, 0.5], ["Pt", "18f", 0.0565, 0.2769, 0.7179]], "relaxed_in": "r²SCAN", "before_relaxation": {"source": "a calculated one from the Open Quantum Materials Database", "space_group": "R-3", "cell": {"a": 13.804, "c": 5.839}, "sites": [["Th", "18f", 0.0401, 0.2095, 0.2384], ["Pt", "3a", 0, 0, 0], ["Pt", "3b", 0, 0, 0.5], ["Pt", "18f", 0.0563, 0.2761, 0.7171]]}}, "notes_on_the_results": {"notes": ["Another structure of this formula, one built by analogy with a form of Th₃Bi₄, in space group I-43d, lies 25 meV per atom above the crystal.", "No lower state came from starting with parallel or opposed spins."]}, "run_times": {"relaxation_and_ground_state": ["Our DFT code, r²SCAN single point, 3 runs (14 atoms): from 16 s (112 k-points, light settings) to 28 s (32 k-points, spin-polarised) on 4 vCPUs (AMD EPYC), summing to 62 s.", "Our DFT code, r²SCAN single point, 9 runs: from 10 s (14 atoms, 112 k-points, spin-polarised, light settings) to 41 s (28 atoms, 56 k-points, spin-polarised, light settings) on 16 vCPUs (AMD EPYC), summing to 2.9 min.", "Our DFT code, r²SCAN relaxation (14 atoms, 135 k-points, 5 steps): 16 s on 16 vCPUs (AMD EPYC).", "Our DFT code, r²SCAN single point with band energies (14 atoms, 175 k-points, bands at 154 k-points): 29 s on 16 vCPUs (AMD EPYC).", "Our DFT code, r²SCAN single point with density of states (14 atoms, 80 k-points, 640-point k-mesh for the density of states): 15 s on 16 vCPUs (AMD EPYC).", "Our DFT code, r²SCAN+SOC single point with density of states (14 atoms, 80 k-points, 640-point k-mesh for the density of states): 70 s on 16 vCPUs (AMD EPYC).", "Together these used 85 vCPU-minutes."]}}